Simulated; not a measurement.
{"material": "amorphous Ti₀.₇Sc₀.₃O₁.₁₃N₀.₄₈ on GaN", "family": "amorphous insulators on GaN and silicon carbide", "design": {"channel": "GaN", "host": "Ti", "guest": "Sc", "share": 0.3, "nitrogen": 0.3}, "what": "one periodic stack of amorphous Ti₀.₇Sc₀.₃O₁.₁₃N₀.₄₈ and GaN(0001), with two interfaces", "formula": "Ga120Sc13Ti30H18N143O54", "method": "Quenched from the melt with the learned potential PET-MAD, and partly relaxed in r²SCAN with the channel's inner planes held. The barriers use this stack's line-up, HSE06 edges for the channel, and dielectric-dependent PBE0 edges for the vibrating glass. The channel is two mirrored halves, whose backs are capped with hydrogen and face each other across a gap.", "check_against_measurements": {"summary": "Barriers for holes were compared with 18 photoemission values from three groups, mostly of simple oxides on GaN. A change of insulator within one group's values was 0.63 eV off, against 1.03 eV for predicting no change, but among the metal oxides alone it was hardly better than predicting no change. Barriers for electrons failed the same check (1.6 eV off, no better than no change), and oxynitrides, the interface's own dipole and the other properties are unchecked.", "properties": {"barrier for holes": {"bar": "missed, with an error in a change of 0.63 eV, where 0.5 was allowed and predicting no change gives 1.03", "least_change_taken_as_resolved": "0.65 eV"}}, "failed": {"barrier for electrons": "an error in a change of 1.63 eV, against a bar of 0.50 and 1.60 for predicting no change"}}, "known_limit": "Against 12 measured cases on GaN and SiC, ten of this method's conduction edges were within about 0.8 eV, as often high as low. MgO's was about 3 eV too low, and that of an oxide of Al and Ti 1.5 eV too high. So a change in the barrier for electrons between insulators was no better than predicting none.", "caveats": ["By our own rule, a cell is partly crystallised if its cations' strongest Bragg peak is over half a perfect crystal's. Glassy ones have 0.15 to 0.4 of it, and some lie between.", "The hybrid's gaps of these glasses can miss those of real films by about 2 eV either way. Silica's is 9.9 eV against a measured 8.9 (Afanas'ev and Stesmans, 2000), and MgO's barriers on GaN are 2.3 eV for holes and 0.1 for electrons, against a measured 1.2 and 2.8 (Supardan and colleagues, 2019)."], "against_photoemission": "This very pair wasn't compared. In the check's TiO₂ on GaN, the insulator's conduction edge over the channel's valence edge is 0.53 eV above one group's measured value, and the barrier for holes is 0.34 eV above one group's measured value. Nitrogen moves the valence edge, and this design may miss by another amount.", "quench_ps": 13.8, "partly_crystallised": false, "strongest_bragg_peak_of_the_cations": 0.296, "barriers_ev": {"electrons": -0.053, "holes": 0.211}, "r2scan_gap_at_one_k_point_ev": 1.967, "largest_force_left_ev_angstrom": 0.085, "structure_from_learned_potential": {"lattice_angstrom": [[9.567, 5.524, 0.0], [-9.567, 5.524, 0.0], [0.0, 0.0, 44.024]], "sites_fractional": [["Ga", 0.0001, 0.4949, 0.6377], ["Ga", 0.1642, 0.8291, 0.639], ["Ga", 0.998, 0.994, 0.6378], ["Ga", 0.1683, 0.3298, 0.6374], ["Ga", 0.3286, 0.6582, 0.6381], ["Ga", 0.3317, 0.1626, 0.637], ["Ga", 0.4997, 0.4981, 0.6382], ["Ga", 0.6684, 0.831, 0.6374], ["Ga", 0.4972, 0.9966, 0.6356], ["Ga", 0.6661, 0.3273, 0.6373], ["Ga", 0.8335, 0.6641, 0.6384], ["Ga", 0.8333, 0.1622, 0.6392], ["N", 0.1645, 0.6636, 0.6231], ["N", 0.3299, 0.9953, 0.6225], ["N", 0.1645, 0.1615, 0.6227], ["N", 0.3335, 0.4955, 0.6223], ["N", 0.4981, 0.8282, 0.6233], ["N", 0.4999, 0.3297, 0.6234], ["N", 0.6672, 0.6641, 0.6231], ["N", 0.8341, 0.9981, 0.6229], ["N", 0.6673, 0.1629, 0.623], ["N", 0.8328, 0.4958, 0.6237], ["N", 0.9988, 0.8288, 0.6229], ["N", 0.9994, 0.3283, 0.6231], ["Ga", 0.1666, 0.6666, 0.5788], ["Ga", 0.3322, 0.999, 0.5783], ["Ga", 0.1662, 0.166, 0.5785], ["Ga", 0.3335, 0.4995, 0.5783], ["Ga", 0.4997, 0.8321, 0.5786], ["Ga", 0.4999, 0.333, 0.5787], ["Ga", 0.6668, 0.6664, 0.5787], ["Ga", 0.8337, 0.0002, 0.5786], ["Ga", 0.6674, 0.1665, 0.5784], ["Ga", 0.8337, 0.4998, 0.5788], ["Ga", 0.0001, 0.8328, 0.5787], ["Ga", 0.9999, 0.3325, 0.5787], ["N", 0.0, 0.5, 0.5638], ["N", 0.1667, 0.8333, 0.5638], ["N", 0.0, 0.0, 0.5638], ["N", 0.1667, 0.3333, 0.5638], ["N", 0.3333, 0.6667, 0.5638], ["N", 0.3333, 0.1667, 0.5638], ["N", 0.5, 0.5, 0.5638], ["N", 0.6667, 0.8333, 0.5638], ["N", 0.5, 0.0, 0.5638], ["N", 0.6667, 0.3333, 0.5638], ["N", 0.8333, 0.6667, 0.5638], ["N", 0.8333, 0.1667, 0.5638], ["Ga", 0.0, 0.5, 0.5193], ["Ga", 0.1667, 0.8333, 0.5193], ["Ga", 0.0, 0.0, 0.5193], ["Ga", 0.1667, 0.3333, 0.5193], ["Ga", 0.3333, 0.6667, 0.5193], ["Ga", 0.3333, 0.1667, 0.5193], ["Ga", 0.5, 0.5, 0.5193], ["Ga", 0.6667, 0.8333, 0.5193], ["Ga", 0.5, 0.0, 0.5193], ["Ga", 0.6667, 0.3333, 0.5193], ["Ga", 0.8333, 0.6667, 0.5193], ["Ga", 0.8333, 0.1667, 0.5193], ["N", 0.1667, 0.6667, 0.5048], ["N", 0.3333, 1.0, 0.5048], ["N", 0.1667, 0.1667, 0.5048], ["N", 0.3333, 0.5, 0.5048], ["N", 0.5, 0.8333, 0.5048], ["N", 0.5, 0.3333, 0.5048], ["N", 0.6667, 0.6667, 0.5048], ["N", 0.8333, 1.0, 0.5048], ["N", 0.6667, 0.1667, 0.5048], ["N", 0.8333, 0.5, 0.5048], ["N", 0.0, 0.8333, 0.5048], ["N", 1.0, 0.3333, 0.5048], ["Ga", 0.1667, 0.6667, 0.4603], ["Ga", 0.3333, 1.0, 0.4603], ["Ga", 0.1667, 0.1667, 0.4603], ["Ga", 0.3333, 0.5, 0.4603], ["Ga", 0.5, 0.8333, 0.4603], ["Ga", 0.5, 0.3333, 0.4603], ["Ga", 0.6667, 0.6667, 0.4603], ["Ga", 0.8333, 1.0, 0.4603], ["Ga", 0.6667, 0.1667, 0.4603], ["Ga", 0.8333, 0.5, 0.4603], ["Ga", 0.0, 0.8333, 0.4603], ["Ga", 1.0, 0.3333, 0.4603], ["N", 0.0, 0.5, 0.4458], ["N", 0.1667, 0.8333, 0.4458], ["N", 0.0, 0.0, 0.4458], ["N", 0.1667, 0.3333, 0.4458], ["N", 0.3333, 0.6667, 0.4458], ["N", 0.3333, 0.1667, 0.4458], ["N", 0.5, 0.5, 0.4458], ["N", 0.6667, 0.8333, 0.4458], ["N", 0.5, 0.0, 0.4458], ["N", 0.6667, 0.3333, 0.4458], ["N", 0.8333, 0.6667, 0.4458], ["N", 0.8333, 0.1667, 0.4458], ["Ga", 0.0, 0.5, 0.4013], ["Ga", 0.1667, 0.8333, 0.4013], ["Ga", 0.0, 0.0, 0.4013], ["Ga", 0.1667, 0.3333, 0.4013], ["Ga", 0.3333, 0.6667, 0.4013], ["Ga", 0.3333, 0.1667, 0.4013], ["Ga", 0.5, 0.5, 0.4013], ["Ga", 0.6667, 0.8333, 0.4013], ["Ga", 0.5, 0.0, 0.4013], ["Ga", 0.6667, 0.3333, 0.4013], ["Ga", 0.8333, 0.6667, 0.4013], ["Ga", 0.8333, 0.1667, 0.4013], ["N", 0.1667, 0.6667, 0.3868], ["N", 0.3333, 1.0, 0.3868], ["N", 0.1667, 0.1667, 0.3868], ["N", 0.3333, 0.5, 0.3868], ["N", 0.5, 0.8333, 0.3868], ["N", 0.5, 0.3333, 0.3868], ["N", 0.6667, 0.6667, 0.3868], ["N", 0.8333, 1.0, 0.3868], ["N", 0.6667, 0.1667, 0.3868], ["N", 0.8333, 0.5, 0.3868], ["N", 0.0, 0.8333, 0.3868], ["N", 1.0, 0.3333, 0.3868], ["H", 0.3333, 1.0, 0.3636], ["H", 0.1667, 0.1667, 0.3636], ["H", 0.3333, 0.5, 0.3636], ["H", 0.5, 0.8333, 0.3636], ["H", 0.6667, 0.6667, 0.3636], ["H", 0.6667, 0.1667, 0.3636], ["H", 0.8333, 0.5, 0.3636], ["H", 0.0, 0.8333, 0.3636], ["H", 1.0, 0.3333, 0.3636], ["Ga", 0.9982, 0.5036, 0.0004], ["Ga", 0.1672, 0.8387, 0.0001], ["Ga", 0.9991, 0.0079, 0.0003], ["Ga", 0.1646, 0.3392, 1.0], ["Ga", 0.3308, 0.6722, 0.0013], ["Ga", 0.3305, 0.1732, 0.9999], ["Ga", 0.4958, 0.5057, 0.0014], ["Ga", 0.6691, 0.843, 0.9993], ["Ga", 0.5009, 0.008, 0.0002], ["Ga", 0.668, 0.3364, 0.9983], ["Ga", 0.8353, 0.6727, 0.9998], ["Ga", 0.8325, 0.1725, 0.9993], ["N", 0.1649, 0.6725, 0.0152], ["N", 0.3326, 0.006, 0.0143], ["N", 0.1647, 0.1723, 0.0149], ["N", 0.3304, 0.5053, 0.0152], ["N", 0.4998, 0.8389, 0.0143], ["N", 0.5, 0.3382, 0.0138], ["N", 0.667, 0.6735, 0.0137], ["N", 0.8341, 0.0068, 0.0149], ["N", 0.6667, 0.1715, 0.0148], ["N", 0.8321, 0.5049, 0.0145], ["N", 0.0007, 0.8406, 0.0138], ["N", 0.9982, 0.337, 0.0151], ["Ga", 0.1663, 0.6673, 0.0592], ["Ga", 0.3334, 0.0007, 0.0588], ["Ga", 0.1664, 0.1673, 0.059], ["Ga", 0.3326, 0.5004, 0.0594], ["Ga", 0.5004, 0.8342, 0.0588], ["Ga", 0.5005, 0.3336, 0.0585], ["Ga", 0.6671, 0.668, 0.0586], ["Ga", 0.8335, 0.0011, 0.0589], ["Ga", 0.6671, 0.1675, 0.0588], ["Ga", 0.833, 0.5002, 0.0587], ["Ga", 0.0002, 0.8343, 0.0587], ["Ga", 0.9997, 0.3335, 0.059], ["N", 0.0, 0.5, 0.0735], ["N", 0.1667, 0.8333, 0.0735], ["N", 0.0, 0.0, 0.0735], ["N", 0.1667, 0.3333, 0.0735], ["N", 0.3333, 0.6667, 0.0735], ["N", 0.3333, 0.1667, 0.0735], ["N", 0.5, 0.5, 0.0735], ["N", 0.6667, 0.8333, 0.0735], ["N", 0.5, 0.0, 0.0735], ["N", 0.6667, 0.3333, 0.0735], ["N", 0.8333, 0.6667, 0.0735], ["N", 0.8333, 0.1667, 0.0735], ["Ga", 0.0, 0.5, 0.118], ["Ga", 0.1667, 0.8333, 0.118], ["Ga", 0.0, 0.0, 0.118], ["Ga", 0.1667, 0.3333, 0.118], ["Ga", 0.3333, 0.6667, 0.118], ["Ga", 0.3333, 0.1667, 0.118], ["Ga", 0.5, 0.5, 0.118], ["Ga", 0.6667, 0.8333, 0.118], ["Ga", 0.5, 0.0, 0.118], ["Ga", 0.6667, 0.3333, 0.118], ["Ga", 0.8333, 0.6667, 0.118], ["Ga", 0.8333, 0.1667, 0.118], ["N", 0.1667, 0.6667, 0.1325], ["N", 0.3333, 1.0, 0.1325], ["N", 0.1667, 0.1667, 0.1325], ["N", 0.3333, 0.5, 0.1325], ["N", 0.5, 0.8333, 0.1325], ["N", 0.5, 0.3333, 0.1325], ["N", 0.6667, 0.6667, 0.1325], ["N", 0.8333, 1.0, 0.1325], ["N", 0.6667, 0.1667, 0.1325], ["N", 0.8333, 0.5, 0.1325], ["N", 0.0, 0.8333, 0.1325], ["N", 1.0, 0.3333, 0.1325], ["Ga", 0.1667, 0.6667, 0.177], ["Ga", 0.3333, 1.0, 0.177], ["Ga", 0.1667, 0.1667, 0.177], ["Ga", 0.3333, 0.5, 0.177], ["Ga", 0.5, 0.8333, 0.177], ["Ga", 0.5, 0.3333, 0.177], ["Ga", 0.6667, 0.6667, 0.177], ["Ga", 0.8333, 1.0, 0.177], ["Ga", 0.6667, 0.1667, 0.177], ["Ga", 0.8333, 0.5, 0.177], ["Ga", 0.0, 0.8333, 0.177], ["Ga", 1.0, 0.3333, 0.177], ["N", 0.0, 0.5, 0.1915], ["N", 0.1667, 0.8333, 0.1915], ["N", 0.0, 0.0, 0.1915], ["N", 0.1667, 0.3333, 0.1915], ["N", 0.3333, 0.6667, 0.1915], ["N", 0.3333, 0.1667, 0.1915], ["N", 0.5, 0.5, 0.1915], ["N", 0.6667, 0.8333, 0.1915], ["N", 0.5, 0.0, 0.1915], ["N", 0.6667, 0.3333, 0.1915], ["N", 0.8333, 0.6667, 0.1915], ["N", 0.8333, 0.1667, 0.1915], ["Ga", 0.0, 0.5, 0.236], ["Ga", 0.1667, 0.8333, 0.236], ["Ga", 0.0, 0.0, 0.236], ["Ga", 0.1667, 0.3333, 0.236], ["Ga", 0.3333, 0.6667, 0.236], ["Ga", 0.3333, 0.1667, 0.236], ["Ga", 0.5, 0.5, 0.236], ["Ga", 0.6667, 0.8333, 0.236], ["Ga", 0.5, 0.0, 0.236], ["Ga", 0.6667, 0.3333, 0.236], ["Ga", 0.8333, 0.6667, 0.236], ["Ga", 0.8333, 0.1667, 0.236], ["N", 0.1667, 0.6667, 0.2505], ["N", 0.3333, 1.0, 0.2505], ["N", 0.1667, 0.1667, 0.2505], ["N", 0.3333, 0.5, 0.2505], ["N", 0.5, 0.8333, 0.2505], ["N", 0.5, 0.3333, 0.2505], ["N", 0.6667, 0.6667, 0.2505], ["N", 0.8333, 1.0, 0.2505], ["N", 0.6667, 0.1667, 0.2505], ["N", 0.8333, 0.5, 0.2505], ["N", 0.0, 0.8333, 0.2505], ["N", 1.0, 0.3333, 0.2505], ["H", 0.3333, 1.0, 0.2737], ["H", 0.1667, 0.1667, 0.2737], ["H", 0.3333, 0.5, 0.2737], ["H", 0.5, 0.8333, 0.2737], ["H", 0.6667, 0.6667, 0.2737], ["H", 0.6667, 0.1667, 0.2737], ["H", 0.8333, 0.5, 0.2737], ["H", 0.0, 0.8333, 0.2737], ["H", 1.0, 0.3333, 0.2737], ["N", 0.833, 0.6556, 0.6826], ["Ti", 0.3551, 0.4995, 0.7018], ["O", 0.5194, 0.1888, 0.9043], ["N", 0.2736, 0.4822, 0.7961], ["O", 0.988, 0.0128, 0.9565], ["O", 0.857, 0.315, 0.9037], ["Sc", 0.1543, 0.3244, 0.7611], ["N", 0.1872, 0.8953, 0.8483], ["N", 0.3945, 0.011, 0.7913], ["N", 0.1702, 0.3431, 0.9567], ["Sc", 0.99, 0.8342, 0.9296], ["N", 0.4826, 0.9027, 0.8455], ["Ti", 0.9337, 0.2571, 0.8667], ["O", 0.979, 0.2754, 0.7887], ["N", 0.3443, 0.8531, 0.7296], ["Ti", 0.7774, 0.7515, 0.7745], ["Sc", 0.825, 0.9885, 0.7084], ["O", 0.6753, 0.851, 0.6795], ["Sc", 0.3302, 0.0172, 0.9333], ["Ti", 0.1398, 0.7325, 0.8683], ["Ti", 0.5061, 0.0141, 0.8793], ["O", 0.3096, 0.1402, 0.6793], ["O", 0.6517, 0.0267, 0.9067], ["N", 0.3244, 0.6432, 0.6809], ["O", 0.4749, 0.6744, 0.9107], ["O", 0.0156, 0.4804, 0.6801], ["N", 0.1749, 0.322, 0.6816], ["N", 0.6885, 0.3232, 0.7968], ["O", 0.821, 0.9006, 0.8002], ["Ti", 0.3466, 0.8456, 0.8123], ["O", 0.3259, 0.2355, 0.8592], ["O", 0.8209, 0.8568, 0.9107], ["O", 0.4897, 0.0014, 0.6784], ["N", 0.3615, 0.8738, 0.9021], ["Ti", 0.4215, 0.6355, 0.7716], ["O", 0.0265, 0.0015, 0.8439], ["Ti", 0.9773, 0.8099, 0.8286], ["Sc", 0.1004, 0.4921, 0.8151], ["Ti", 0.1843, 0.0506, 0.8657], ["O", 0.0206, 0.6909, 0.7345], ["O", 0.2965, 0.1564, 0.9584], ["O", 0.1836, 0.6938, 0.7918], ["Sc", 0.4964, 0.8238, 0.6988], ["O", 0.4953, 0.0185, 0.9578], ["Ti", 0.3416, 0.5001, 0.9315], ["N", 0.0232, 0.5112, 0.9579], ["O", 0.5068, 0.1589, 0.8482], ["O", 0.8547, 0.8293, 0.7364], ["Ti", 0.1718, 0.1905, 0.9301], ["Ti", 0.8105, 0.2671, 0.7763], ["O", 0.3199, 0.3485, 0.9117], ["Sc", 0.9789, 0.1133, 0.8135], ["Ti", 0.0165, 0.3265, 0.7], ["Ti", 0.0196, 0.6757, 0.7754], ["O", 0.1588, 0.173, 0.7904], ["O", 0.0757, 0.8664, 0.7891], ["Sc", 0.23, 0.0502, 0.7721], ["Sc", 0.5064, 0.8534, 0.935], ["O", 0.4497, 0.6695, 0.7309], ["N", 0.6793, 0.3414, 0.9552], ["Ti", 0.5039, 0.2151, 0.8053], ["Ti", 0.3237, 0.9797, 0.7029], ["O", 0.6796, 0.8881, 0.9584], ["Sc", 0.1645, 0.6503, 0.7072], ["Ti", 0.7043, 0.2179, 0.9312], ["Ti", 0.1552, 0.6529, 0.9364], ["Ti", 0.8114, 0.4747, 0.8234], ["Ti", 0.7055, 0.7179, 0.8825], ["N", 0.8445, 0.6527, 0.7975], ["O", 0.1659, 0.8375, 0.9569], ["O", 0.914, 0.3871, 0.8433], ["Ti", 0.4944, 0.9732, 0.7553], ["N", 0.3543, 0.4084, 0.7415], ["O", 0.6472, 0.9867, 0.7276], ["O", 0.1911, 0.0226, 0.7279], ["N", 0.832, 0.168, 0.6832], ["O", 0.8356, 0.679, 0.9573], ["O", 0.5828, 0.6253, 0.7791], ["Sc", 0.4186, 0.7002, 0.8682], ["O", 0.5151, 0.1216, 0.73], ["O", 0.0244, 0.17, 0.7273], ["O", 0.4236, 0.2269, 0.7671], ["O", 0.33, 0.6854, 0.9586], ["O", 0.4882, 0.5136, 0.9589], ["O", 0.4609, 0.3672, 0.8112], ["O", 0.3879, 0.512, 0.8549], ["O", 0.6305, 0.5345, 0.8983], ["O", 0.9443, 0.4849, 0.787], ["O", 0.6233, 0.775, 0.8548], ["O", 0.6664, 0.3251, 0.6815], ["Ti", 0.4962, 0.4155, 0.7636], ["O", 0.8464, 0.7409, 0.8597], ["Ti", 0.5171, 0.3017, 0.8718], ["Ti", 0.3071, 0.3806, 0.8286], ["N", 0.9963, 0.9809, 0.6824], ["O", 0.0994, 0.3008, 0.8441], ["O", 0.8091, 0.2824, 0.7345], ["O", 0.6793, 0.4253, 0.8527], ["N", 0.1624, 0.0236, 0.9077], ["Ti", 0.0145, 0.3477, 0.9347], ["Sc", 0.652, 0.9263, 0.8198], ["Sc", 0.6606, 0.5105, 0.9407], ["O", 0.8242, 0.101, 0.846], ["O", 0.2311, 0.652, 0.8487], ["O", 0.1791, 0.5187, 0.9127], ["O", 0.9925, 0.6448, 0.8405], ["N", 0.5071, 0.4963, 0.6819], ["N", 0.839, 0.1851, 0.9557], ["Ti", 0.8496, 0.0296, 0.9319], ["O", 0.052, 0.7023, 0.9066], ["N", 0.1592, 0.8268, 0.6832], ["Ti", 0.6781, 0.1759, 0.7053], ["O", 0.1265, 0.4595, 0.7306], ["Ti", 0.9767, 0.8007, 0.7037], ["Ti", 0.6643, 0.4906, 0.6971], ["Ti", 0.1507, 0.1358, 0.6992], ["N", 0.9993, 0.1819, 0.909], ["N", 0.4743, 0.8135, 0.7881], ["O", 0.6978, 0.0861, 0.7867], ["O", 0.6513, 0.4831, 0.7375]]}, "structure_after_r2scan": {"lattice_angstrom": [[9.567, 5.524, 0.0], [-9.567, 5.524, 0.0], [0.0, 0.0, 44.024]], "sites_fractional": [["Ga", 0.0025, 0.4952, 0.6377], ["Ga", 0.1666, 0.8294, 0.6391], ["Ga", 0.0007, 0.9943, 0.6382], ["Ga", 0.1705, 0.3299, 0.6373], ["Ga", 0.3315, 0.6587, 0.6381], ["Ga", 0.3338, 0.1627, 0.6368], ["Ga", 0.5023, 0.4986, 0.6375], ["Ga", 0.6707, 0.8319, 0.6374], ["Ga", 0.499, 0.9962, 0.6356], ["Ga", 0.668, 0.3278, 0.6372], ["Ga", 0.8359, 0.6645, 0.6383], ["Ga", 0.8355, 0.1628, 0.6389], ["N", 0.1667, 0.6638, 0.6232], ["N", 0.332, 0.9955, 0.6225], ["N", 0.1665, 0.1615, 0.6226], ["N", 0.3357, 0.4957, 0.6221], ["N", 0.5007, 0.8288, 0.6232], ["N", 0.5021, 0.3299, 0.6232], ["N", 0.6699, 0.6651, 0.623], ["N", 0.8367, 0.9985, 0.623], ["N", 0.6687, 0.1632, 0.6231], ["N", 0.8348, 0.4959, 0.6237], ["N", 0.0011, 0.8292, 0.623], ["N", 0.0018, 0.329, 0.6229], ["Ga", 0.1668, 0.6667, 0.5789], ["Ga", 0.3324, 0.999, 0.5784], ["Ga", 0.1662, 0.166, 0.5785], ["Ga", 0.3336, 0.4995, 0.5783], ["Ga", 0.4999, 0.8322, 0.5787], ["Ga", 0.5001, 0.333, 0.5786], ["Ga", 0.6673, 0.6667, 0.5787], ["Ga", 0.8342, 0.0002, 0.5787], ["Ga", 0.6675, 0.1665, 0.5785], ["Ga", 0.8339, 0.4999, 0.5789], ["Ga", 0.0003, 0.833, 0.5788], ["Ga", 0.0002, 0.3327, 0.5787], ["N", 0.0, 0.5, 0.5638], ["N", 0.1667, 0.8333, 0.5638], ["N", 0.0, 0.0, 0.5638], ["N", 0.1667, 0.3333, 0.5638], ["N", 0.3333, 0.6667, 0.5638], ["N", 0.3333, 0.1667, 0.5638], ["N", 0.5, 0.5, 0.5638], ["N", 0.6667, 0.8333, 0.5638], ["N", 0.5, 0.0, 0.5638], ["N", 0.6667, 0.3333, 0.5638], ["N", 0.8333, 0.6667, 0.5638], ["N", 0.8333, 0.1667, 0.5638], ["Ga", 0.0, 0.5, 0.5193], ["Ga", 0.1667, 0.8333, 0.5193], ["Ga", 0.0, 0.0, 0.5193], ["Ga", 0.1667, 0.3333, 0.5193], ["Ga", 0.3333, 0.6667, 0.5193], ["Ga", 0.3333, 0.1667, 0.5193], ["Ga", 0.5, 0.5, 0.5193], ["Ga", 0.6667, 0.8333, 0.5193], ["Ga", 0.5, 0.0, 0.5193], ["Ga", 0.6667, 0.3333, 0.5193], ["Ga", 0.8333, 0.6667, 0.5193], ["Ga", 0.8333, 0.1667, 0.5193], ["N", 0.1667, 0.6667, 0.5048], ["N", 0.3333, 1.0, 0.5048], ["N", 0.1667, 0.1667, 0.5048], ["N", 0.3333, 0.5, 0.5048], ["N", 0.5, 0.8333, 0.5048], ["N", 0.5, 0.3333, 0.5048], ["N", 0.6667, 0.6667, 0.5048], ["N", 0.8333, 1.0, 0.5048], ["N", 0.6667, 0.1667, 0.5048], ["N", 0.8333, 0.5, 0.5048], ["N", 0.0, 0.8333, 0.5048], ["N", 1.0, 0.3333, 0.5048], ["Ga", 0.1667, 0.6667, 0.4603], ["Ga", 0.3333, 1.0, 0.4603], ["Ga", 0.1667, 0.1667, 0.4603], ["Ga", 0.3333, 0.5, 0.4603], ["Ga", 0.5, 0.8333, 0.4603], ["Ga", 0.5, 0.3333, 0.4603], ["Ga", 0.6667, 0.6667, 0.4603], ["Ga", 0.8333, 1.0, 0.4603], ["Ga", 0.6667, 0.1667, 0.4603], ["Ga", 0.8333, 0.5, 0.4603], ["Ga", 0.0, 0.8333, 0.4603], ["Ga", 1.0, 0.3333, 0.4603], ["N", 0.0, 0.5, 0.4458], ["N", 0.1667, 0.8333, 0.4458], ["N", 0.0, 0.0, 0.4458], ["N", 0.1667, 0.3333, 0.4458], ["N", 0.3333, 0.6667, 0.4458], ["N", 0.3333, 0.1667, 0.4458], ["N", 0.5, 0.5, 0.4458], ["N", 0.6667, 0.8333, 0.4458], ["N", 0.5, 0.0, 0.4458], ["N", 0.6667, 0.3333, 0.4458], ["N", 0.8333, 0.6667, 0.4458], ["N", 0.8333, 0.1667, 0.4458], ["Ga", 0.0, 0.5, 0.4013], ["Ga", 0.1667, 0.8333, 0.4013], ["Ga", 0.0, 0.0, 0.4013], ["Ga", 0.1667, 0.3333, 0.4013], ["Ga", 0.3333, 0.6667, 0.4013], ["Ga", 0.3333, 0.1667, 0.4013], ["Ga", 0.5, 0.5, 0.4013], ["Ga", 0.6667, 0.8333, 0.4013], ["Ga", 0.5, 0.0, 0.4013], ["Ga", 0.6667, 0.3333, 0.4013], ["Ga", 0.8333, 0.6667, 0.4013], ["Ga", 0.8333, 0.1667, 0.4013], ["N", 0.1667, 0.6667, 0.3868], ["N", 0.3333, 1.0, 0.3868], ["N", 0.1667, 0.1667, 0.3868], ["N", 0.3333, 0.5, 0.3868], ["N", 0.5, 0.8333, 0.3868], ["N", 0.5, 0.3333, 0.3868], ["N", 0.6667, 0.6667, 0.3868], ["N", 0.8333, 1.0, 0.3868], ["N", 0.6667, 0.1667, 0.3868], ["N", 0.8333, 0.5, 0.3868], ["N", 0.0, 0.8333, 0.3868], ["N", 1.0, 0.3333, 0.3868], ["H", 0.3333, 1.0, 0.3636], ["H", 0.1667, 0.1667, 0.3636], ["H", 0.3333, 0.5, 0.3636], ["H", 0.5, 0.8333, 0.3636], ["H", 0.6667, 0.6667, 0.3636], ["H", 0.6667, 0.1667, 0.3636], ["H", 0.8333, 0.5, 0.3636], ["H", 0.0, 0.8333, 0.3636], ["H", 1.0, 0.3333, 0.3636], ["Ga", 0.9974, 0.5016, 0.0002], ["Ga", 0.1669, 0.837, 0.9997], ["Ga", 0.9992, 0.0056, 0.0004], ["Ga", 0.1643, 0.337, 0.9998], ["Ga", 0.3305, 0.6706, 0.001], ["Ga", 0.33, 0.1712, 0.9999], ["Ga", 0.4952, 0.5039, 0.0009], ["Ga", 0.6687, 0.8409, 0.9989], ["Ga", 0.5008, 0.0063, 0.9997], ["Ga", 0.6675, 0.3345, 0.998], ["Ga", 0.8348, 0.6708, 0.9995], ["Ga", 0.832, 0.1702, 0.9991], ["N", 0.1647, 0.6708, 0.015], ["N", 0.3327, 0.0042, 0.014], ["N", 0.1645, 0.1704, 0.0149], ["N", 0.3304, 0.504, 0.015], ["N", 0.4998, 0.8377, 0.0139], ["N", 0.4996, 0.3368, 0.0136], ["N", 0.6666, 0.6718, 0.0135], ["N", 0.8338, 0.0045, 0.0147], ["N", 0.6663, 0.1698, 0.0146], ["N", 0.8315, 0.5032, 0.0144], ["N", 0.0006, 0.8384, 0.0137], ["N", 0.9979, 0.3353, 0.015], ["Ga", 0.1661, 0.667, 0.0591], ["Ga", 0.3334, 0.0005, 0.0586], ["Ga", 0.1664, 0.1673, 0.059], ["Ga", 0.3326, 0.5002, 0.0592], ["Ga", 0.5004, 0.8342, 0.0586], ["Ga", 0.5004, 0.3335, 0.0584], ["Ga", 0.667, 0.6678, 0.0584], ["Ga", 0.8334, 0.0009, 0.0588], ["Ga", 0.667, 0.1673, 0.0587], ["Ga", 0.8329, 0.5, 0.0586], ["Ga", 0.0001, 0.8339, 0.0586], ["Ga", 0.9996, 0.3333, 0.0589], ["N", 0.0, 0.5, 0.0735], ["N", 0.1667, 0.8333, 0.0735], ["N", 0.0, 0.0, 0.0735], ["N", 0.1667, 0.3333, 0.0735], ["N", 0.3333, 0.6667, 0.0735], ["N", 0.3333, 0.1667, 0.0735], ["N", 0.5, 0.5, 0.0735], ["N", 0.6667, 0.8333, 0.0735], ["N", 0.5, 0.0, 0.0735], ["N", 0.6667, 0.3333, 0.0735], ["N", 0.8333, 0.6667, 0.0735], ["N", 0.8333, 0.1667, 0.0735], ["Ga", 0.0, 0.5, 0.118], ["Ga", 0.1667, 0.8333, 0.118], ["Ga", 0.0, 0.0, 0.118], ["Ga", 0.1667, 0.3333, 0.118], ["Ga", 0.3333, 0.6667, 0.118], ["Ga", 0.3333, 0.1667, 0.118], ["Ga", 0.5, 0.5, 0.118], ["Ga", 0.6667, 0.8333, 0.118], ["Ga", 0.5, 0.0, 0.118], ["Ga", 0.6667, 0.3333, 0.118], ["Ga", 0.8333, 0.6667, 0.118], ["Ga", 0.8333, 0.1667, 0.118], ["N", 0.1667, 0.6667, 0.1325], ["N", 0.3333, 1.0, 0.1325], ["N", 0.1667, 0.1667, 0.1325], ["N", 0.3333, 0.5, 0.1325], ["N", 0.5, 0.8333, 0.1325], ["N", 0.5, 0.3333, 0.1325], ["N", 0.6667, 0.6667, 0.1325], ["N", 0.8333, 1.0, 0.1325], ["N", 0.6667, 0.1667, 0.1325], ["N", 0.8333, 0.5, 0.1325], ["N", 0.0, 0.8333, 0.1325], ["N", 1.0, 0.3333, 0.1325], ["Ga", 0.1667, 0.6667, 0.177], ["Ga", 0.3333, 1.0, 0.177], ["Ga", 0.1667, 0.1667, 0.177], ["Ga", 0.3333, 0.5, 0.177], ["Ga", 0.5, 0.8333, 0.177], ["Ga", 0.5, 0.3333, 0.177], ["Ga", 0.6667, 0.6667, 0.177], ["Ga", 0.8333, 1.0, 0.177], ["Ga", 0.6667, 0.1667, 0.177], ["Ga", 0.8333, 0.5, 0.177], ["Ga", 0.0, 0.8333, 0.177], ["Ga", 1.0, 0.3333, 0.177], ["N", 0.0, 0.5, 0.1915], ["N", 0.1667, 0.8333, 0.1915], ["N", 0.0, 0.0, 0.1915], ["N", 0.1667, 0.3333, 0.1915], ["N", 0.3333, 0.6667, 0.1915], ["N", 0.3333, 0.1667, 0.1915], ["N", 0.5, 0.5, 0.1915], ["N", 0.6667, 0.8333, 0.1915], ["N", 0.5, 0.0, 0.1915], ["N", 0.6667, 0.3333, 0.1915], ["N", 0.8333, 0.6667, 0.1915], ["N", 0.8333, 0.1667, 0.1915], ["Ga", 0.0, 0.5, 0.236], ["Ga", 0.1667, 0.8333, 0.236], ["Ga", 0.0, 0.0, 0.236], ["Ga", 0.1667, 0.3333, 0.236], ["Ga", 0.3333, 0.6667, 0.236], ["Ga", 0.3333, 0.1667, 0.236], ["Ga", 0.5, 0.5, 0.236], ["Ga", 0.6667, 0.8333, 0.236], ["Ga", 0.5, 0.0, 0.236], ["Ga", 0.6667, 0.3333, 0.236], ["Ga", 0.8333, 0.6667, 0.236], ["Ga", 0.8333, 0.1667, 0.236], ["N", 0.1667, 0.6667, 0.2505], ["N", 0.3333, 1.0, 0.2505], ["N", 0.1667, 0.1667, 0.2505], ["N", 0.3333, 0.5, 0.2505], ["N", 0.5, 0.8333, 0.2505], ["N", 0.5, 0.3333, 0.2505], ["N", 0.6667, 0.6667, 0.2505], ["N", 0.8333, 1.0, 0.2505], ["N", 0.6667, 0.1667, 0.2505], ["N", 0.8333, 0.5, 0.2505], ["N", 0.0, 0.8333, 0.2505], ["N", 1.0, 0.3333, 0.2505], ["H", 0.3333, 1.0, 0.2737], ["H", 0.1667, 0.1667, 0.2737], ["H", 0.3333, 0.5, 0.2737], ["H", 0.5, 0.8333, 0.2737], ["H", 0.6667, 0.6667, 0.2737], ["H", 0.6667, 0.1667, 0.2737], ["H", 0.8333, 0.5, 0.2737], ["H", 0.0, 0.8333, 0.2737], ["H", 1.0, 0.3333, 0.2737], ["N", 0.8374, 0.6563, 0.6824], ["Ti", 0.3599, 0.4955, 0.7016], ["O", 0.5155, 0.1811, 0.9044], ["N", 0.2831, 0.4866, 0.7953], ["O", 0.9896, 0.008, 0.9566], ["O", 0.8541, 0.305, 0.904], ["Sc", 0.1596, 0.3272, 0.7608], ["N", 0.2076, 0.9065, 0.8484], ["N", 0.4071, 0.0183, 0.7913], ["N", 0.1684, 0.3383, 0.9566], ["Sc", 0.9944, 0.8277, 0.9291], ["N", 0.4931, 0.9055, 0.8449], ["Ti", 0.9411, 0.2608, 0.8664], ["O", 0.9867, 0.2761, 0.7886], ["N", 0.3518, 0.8558, 0.7298], ["Ti", 0.7848, 0.756, 0.7747], ["Sc", 0.8317, 0.9899, 0.7083], ["O", 0.6802, 0.8532, 0.6793], ["Sc", 0.3319, 0.0185, 0.9336], ["Ti", 0.1729, 0.7518, 0.8712], ["Ti", 0.5049, 0.0102, 0.8786], ["O", 0.3127, 0.14, 0.6787], ["O", 0.6426, 0.0167, 0.9058], ["N", 0.3307, 0.6439, 0.6808], ["O", 0.4688, 0.6677, 0.9105], ["O", 0.0224, 0.4806, 0.6797], ["N", 0.1797, 0.3225, 0.681], ["N", 0.7041, 0.3343, 0.7969], ["O", 0.8267, 0.9097, 0.7981], ["Ti", 0.3565, 0.8524, 0.812], ["O", 0.3381, 0.2368, 0.8582], ["O", 0.8282, 0.8532, 0.9098], ["O", 0.4913, 0.9976, 0.6781], ["N", 0.3526, 0.8609, 0.9002], ["Ti", 0.4296, 0.6451, 0.7725], ["O", 0.0338, 0.9979, 0.8433], ["Ti", 0.9971, 0.8099, 0.8289], ["Sc", 0.1123, 0.5031, 0.8166], ["Ti", 0.1914, 0.0539, 0.8659], ["O", 0.0275, 0.6918, 0.7344], ["O", 0.2969, 0.1526, 0.9584], ["O", 0.1993, 0.6975, 0.7907], ["Sc", 0.5011, 0.822, 0.6995], ["O", 0.4985, 0.0162, 0.9571], ["Ti", 0.3374, 0.4951, 0.9314], ["N", 0.0168, 0.5025, 0.9577], ["O", 0.5214, 0.1627, 0.8481], ["O", 0.8604, 0.8301, 0.7364], ["Ti", 0.1701, 0.1881, 0.9304], ["Ti", 0.8215, 0.2737, 0.7764], ["O", 0.3147, 0.3445, 0.9112], ["Sc", 0.9903, 0.1172, 0.8138], ["Ti", 0.021, 0.3251, 0.6999], ["Ti", 0.0332, 0.6802, 0.7753], ["O", 0.1714, 0.18, 0.7909], ["O", 0.0916, 0.8704, 0.7894], ["Sc", 0.2429, 0.0575, 0.7724], ["Sc", 0.5045, 0.8461, 0.9344], ["O", 0.4468, 0.6616, 0.7311], ["N", 0.6763, 0.3352, 0.9548], ["Ti", 0.5197, 0.2261, 0.8054], ["Ti", 0.3291, 0.9797, 0.703], ["O", 0.6785, 0.8806, 0.9576], ["Sc", 0.1692, 0.6477, 0.7071], ["Ti", 0.699, 0.2089, 0.9319], ["Ti", 0.1513, 0.6439, 0.9364], ["Ti", 0.8252, 0.4869, 0.8237], ["Ti", 0.7173, 0.7146, 0.8809], ["N", 0.8581, 0.6601, 0.7974], ["O", 0.1672, 0.8344, 0.9566], ["O", 0.9254, 0.3915, 0.844], ["Ti", 0.5047, 0.9786, 0.7552], ["N", 0.3518, 0.39, 0.7386], ["O", 0.6542, 0.9891, 0.7275], ["O", 0.2012, 0.0269, 0.7282], ["N", 0.8379, 0.1696, 0.6827], ["O", 0.8363, 0.6744, 0.957], ["O", 0.5897, 0.6289, 0.7777], ["Sc", 0.4318, 0.6991, 0.8671], ["O", 0.5223, 0.1243, 0.729], ["O", 0.0288, 0.1717, 0.7268], ["O", 0.44, 0.2308, 0.7665], ["O", 0.327, 0.6804, 0.9583], ["O", 0.4869, 0.5098, 0.9585], ["O", 0.4679, 0.372, 0.8093], ["O", 0.3985, 0.5122, 0.8538], ["O", 0.6338, 0.5298, 0.8979], ["O", 0.9566, 0.4905, 0.7879], ["O", 0.6362, 0.777, 0.8542], ["O", 0.6714, 0.3273, 0.6812], ["Ti", 0.4985, 0.4157, 0.7621], ["O", 0.855, 0.7324, 0.8585], ["Ti", 0.5252, 0.3023, 0.872], ["Ti", 0.3144, 0.3815, 0.8275], ["N", 0.0035, 0.9822, 0.6825], ["O", 0.108, 0.3004, 0.8442], ["O", 0.8188, 0.2855, 0.7342], ["O", 0.6823, 0.4263, 0.8511], ["N", 0.1653, 0.0204, 0.9076], ["Ti", 0.0064, 0.3387, 0.9352], ["Sc", 0.6647, 0.9362, 0.8193], ["Sc", 0.6595, 0.5077, 0.9405], ["O", 0.8335, 0.106, 0.8449], ["O", 0.2458, 0.6591, 0.8487], ["O", 0.1724, 0.511, 0.9128], ["O", 0.0163, 0.6526, 0.8396], ["N", 0.5124, 0.4975, 0.681], ["N", 0.8361, 0.1777, 0.9556], ["Ti", 0.8527, 0.0199, 0.9323], ["O", 0.0549, 0.699, 0.9061], ["N", 0.163, 0.8264, 0.6832], ["Ti", 0.6862, 0.1793, 0.7057], ["O", 0.132, 0.4594, 0.7303], ["Ti", 0.9814, 0.7992, 0.7038], ["Ti", 0.6682, 0.491, 0.697], ["Ti", 0.1581, 0.1377, 0.6998], ["N", 0.9994, 0.1742, 0.9096], ["N", 0.4871, 0.8235, 0.7877], ["O", 0.7029, 0.0931, 0.7857], ["O", 0.6582, 0.4856, 0.7373]]}, "definitions": "The barrier for holes is the channel's valence edge less the insulator's, and that for electrons is the insulator's conduction edge less the channel's. By our own rule, the glass's valence edge passes over one filled level for every 20 anions, which in oxides usually puts it 0.2 to 0.7 eV under the highest, and with nitrogen can put it further. Its conduction edge passes over up to as many empty levels that are spread over fewer than ten atoms.", "run_times": ["r²SCAN and HSE06 on the channel's crystal (4 atoms): 11 s on 16 vCPUs (Intel Xeon).", "melt, quench and vibrations of the glass with PET-MAD, 6 runs (107 atoms): 2,523 to 2,847 s each on 4 vCPUs (AMD EPYC).", "r²SCAN relaxation of the glass in the DFT code, 6 runs (107 atoms): 175 to 436 s each on 16 vCPUs (AMD EPYC).", "levels of the glass in the DFT code, once with HSE06 and twice with dielectric-dependent PBE0, 6 runs (107 atoms): 275 to 639 s each on 16 vCPUs (AMD EPYC, Intel Xeon).", "melt and quench of the insulator on the channel with PET-MAD, 10 runs (288 atoms): 622 to 2,831 s each on 16 vCPUs (AMD EPYC, Intel Xeon).", "r²SCAN relaxation of the stack in the DFT code, 10 runs (378 atoms): 328 to 604 s each on 16 vCPUs (AMD EPYC)."]}